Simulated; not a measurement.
{"subject": "diamond with As on 1.56% of the C sites (2.8×10²¹ cm⁻³)", "series": ["Dopants on 1.56% of the C sites of diamond (2.8×10²¹ cm⁻³)", "As in diamond"], "host": {"name": "diamond", "space_group": "Fd-3m", "conventional_vectors_ang": {"a": [3.56, 0.0, 0.0], "b": [0.0, 3.56, 0.0], "c": [0.0, 0.0, 3.56]}, "about": "Its lattice was relaxed beforehand in our DFT code, with r²SCAN.", "conduction_edge_at": "0.73 of the way from Γ to X", "valence_edge_at": "Γ"}, "cell": {"about": "One neutral dopant in a periodic cell with the undoped lattice, so the dopants form an ordered array, all of them substitutional, with no pairs, clusters or compensating defects. It doesn't show whether so much can be dissolved, or how much of it would be active in a real sample. In particular, one neutral dopant can't form a negative DX centre by taking another's electron.", "formula": "C63As", "nearest_dopants_apart_ang": 7.1, "vectors_ang": [[7.119, 0.0, 0.0], [0.0, 7.119, 0.0], [0.0, 0.0, 7.119]]}, "structure": {"method": "r²SCAN in VASP 6.6.1 (our patched build), on a k-mesh of 4×4×4, shifted off Γ, with our own optimiser. PBEsol first relaxed 6 starts with no symmetry in a cell of 64 atoms: the dopant on its site, with its neighbours moved out or in, with a bond broken in either of two ways, and shaken. r²SCAN then relaxed the lowest few there, each with the symmetry that it nearly had, and the best once more with no symmetry and a bond stretched. A form with less symmetry is taken only if it's lower by about 0.03 eV. In r²SCAN, a dopant whose valence differs from the replaced atom's began with a moment, and unless one is given lost it, or was lower without it. A hybrid's own relaxation, which wasn't run, might trap a carrier that this leaves free.", "site": "C site, beside 4 C", "point_group": "-43m", "keeps_the_site's_symmetry": true, "dopant's_move_ang": 0.0, "bonds_ang": ["C 1.764", "C 1.764", "C 1.764", "C 1.764"], "the_replaced_atom's_bonds_ang": ["C 1.541", "C 1.541", "C 1.541", "C 1.541"], "atoms_near_the_dopant_ang": ["As 0.000 0.000 0.000", "C -1.019 -1.019 -1.019", "C -1.019 1.019 1.019", "C 1.019 -1.019 1.019", "C 1.019 1.019 -1.019", "C -0.013 1.818 1.818", "C 0.013 1.818 -1.818", "C 0.013 -1.818 1.818", "C -0.013 -1.818 -1.818", "C 1.818 -0.013 1.818", "C 1.818 0.012 -1.818", "C 1.818 1.818 -0.013", "C 1.818 -1.818 0.012", "C -1.818 0.012 1.818", "C -1.818 -0.013 -1.818", "C -1.818 1.818 0.012", "C -1.818 -1.818 -0.013", "C 2.677 -0.889 -0.889", "C 2.677 0.889 0.889", "C -2.677 -0.889 0.889", "C -2.677 0.889 -0.889", "C -0.889 2.676 -0.889", "C -0.889 -2.676 0.889", "C -0.889 -0.889 2.676", "C -0.889 0.889 -2.676", "C 0.889 2.676 0.889", "C 0.889 -2.676 -0.889", "C 0.889 -0.889 -2.676", "C 0.889 0.889 2.676"]}, "lattice_strain": {"method": "r²SCAN in VASP 6.6.1 (our patched build): the doped cell's stress, less the undoped cell's and corrected for the plane waves' cutoff and the forces left on its atoms, over the host's stiffness. This is the strain that would free the cell, to first order, averaged over the dopant's orientations. It includes the free carriers' own effect. The bands below are at the undoped lattice, and the gap's further change is the undoped host's under this strain, in r²SCAN.", "known_error": "Against measured lattices, for 17 dopants in Si, Ge, diamond, GaAs, GaSb and two oxides, the median error in the strain over the dopants' density was 0.25 Å³, or 9%, with every sign right, which passed our check. In those oxides, Nb's in SrTiO₃ was 1% too large, and Sn's in In₂O₃ 37% too small. It has no layered host.", "mean_linear_strain_percent": 1.121, "linear_strain_over_the_dopants'_density_ang3": 4.04, "gap's_further_change_eV": -0.077}, "bands": {"method": "Each method is a self-consistent run in VASP 6.6.1 (our patched build) on the structure above, with a Gaussian smearing of 0.08 eV and no spin–orbit coupling. Our own script unfolds its orbitals by projecting them on the host's Bloch states. A doped cell's band edge is where most of the weight of the host's edge state has gone, so the dopant's own states may lie in the gap beyond it. Where the dopant splits degenerate states, an edge or valley is the mean of those that fold onto one k-point of the cell. Changes are from the same cell with no dopant, and an edge's own shift is against the mean potential at the cores of the host's atoms beyond the dopant's neighbours. A share on an atom is that of the weight within all the atoms' spheres. Carriers count as free where over half of their orbital (or 35%, if that gives a whole number of them) lies on the host's few states nearest the edge, or nearly all on its nearest dozen, and the edge itself holds some. Two filled orbitals that share one such state evenly count as one. The plane waves reach 430 eV, with the PAW files As_GW and C_GW. The undoped host's Fermi surface for that many carriers comes from fine k-meshes of its primitive cell, in the same method, at 0 K, and gives the rigid bands' values. The unfolded band's shift and slope at 2 pairs of k-points then give the values with the dopant, and those with the same carriers in a uniform background in its place. Those points lie away from the array's Bragg planes, on HSE06's surface for the nearest of 0.5, 1, 2 or 3 carriers in the cell. An ordered array also slows an orbital just by mixing in the host's states that it folds nearby, as a random alloy wouldn't. So the slope is divided by that which the same mixture of up to 14 of the nearest would have in the rigid bands. The Fermi level and the edges keep the array's repulsion between those states, except among nearly level ones, whose mean is taken. The optical mass is ne²/ε₀ωp², with ωp unscreened, so a measured plasma edge lies lower by about √ε∞. It has no enhancement by phonons. None of these functionals has the carriers' dynamical screening, which narrows a real doped crystal's gap, and only the hybrid has part of their exchange. The array folds host states near the conduction edge onto each other, and the dopant's self-consistent potential mixes them. The scattering potential is the root-mean-square matrix element between those that first become nearly level, about 0.00 eV from the edge and 0.88 Å⁻¹ apart, times the cell's volume. Where a second band is nearly level at the same wavevector, the mean includes the element with it too, which may be zero by symmetry. In the Born approximation the rate of scattering between them goes as its square. It isn't a mobility, and says nothing of scattering between other states. It's left out where the dopant mixes them strongly with further levels.", "known_error": "The masses missed our check against measured plasma energies: for 10 pairs of host and dopant, HSE06's median error was 32%, and the meta-GGAs' 19 to 34%. In HSE06, Mo in In₂O₃ got no mass, and counts as a miss. P in Ge was within 1%, Sn in In₂O₃ about 10% too light, C in GaAs 45% too heavy, and Nb in SrTiO₃ 65% too light. Two labs' masses for Al in ZnO themselves differ by a factor of 1.8. The rise of the absorption edge, or of the Fermi level over the valence edge, missed our check: for 10 donors in oxides and GaN, HSE06's was always above the measured one, by a median of 0.24 eV, or 82%, and the meta-GGAs' by 0.23 to 0.29 eV. It had the right order in 39 of the 41 pairs of one lab's samples that differ by over 0.05 eV. The gap's narrowing by carriers missed our check: for Si in β-Ga₂O₃ and Zn in GaAs, HSE06 gave only about 12% of that inferred from measurements, and the meta-GGAs about 5%. In our tests on F in ZnO and Al in Si, a cutoff of 620 eV with finer grids moved the meta-GGAs' change of gap, Fermi level and mass by at most 1%. For Al in 54 atoms of Si, a finer k-mesh moved HSE06's by 3%, 1% and under 1%. The array's shape matters. For 147 dopants in two shapes of cell, scaled to one concentration, r²SCAN's change of gap differed by a median of 0.012 eV (28% of it), and for one in ten by over 0.04 eV, or more than its own size. Between two shapes of cell, for 120 donors and acceptors in r²SCAN, the dopant's effect on the Fermi level differed by a median of 0.006 eV (2% of its depth), and for one in ten by over 0.04 eV (9%). Its effect on the mass differed by under 4% of the mass for nine in ten.", "HSE06, a screened hybrid": {"k_mesh": "3×3×3, through Γ", "spin": "It was run without spin.", "outcome": "Each dopant gives 1 free electron to the host's conduction band, or 2.8×10²¹ cm⁻³.", "undoped_gap_eV": 5.295, "gap_change_eV": -0.285, "conduction_edge": {"shift_eV": -0.286, "weight_kept_percent": 97, "on_the_dopant_percent": 8.5, "split_between": [{"shift_eV": -0.416, "weight_percent": 47}, {"shift_eV": -0.163, "weight_percent": 50}]}, "valence_edge": {"shift_eV": -0.001, "weight_kept_percent": 97, "on_the_dopant_percent": 2.4}, "free_electrons": {"with_the_dopant": {"fermi_level_above_the_conduction_edge_eV": 0.419, "fermi_level_above_the_valence_edge_eV": 5.429, "optical_mass_in_electron_masses": 0.45, "unscreened_plasma_energy_eV": 2.91}, "undoped_in_a_uniform_background": {"gap_change_eV": -0.071, "fermi_level_above_the_conduction_edge_eV": 0.442, "optical_mass_in_electron_masses": 0.418, "unscreened_plasma_energy_eV": 3.02}, "undoped_with_rigid_bands": {"fermi_level_above_the_conduction_edge_eV": 0.431, "optical_mass_in_electron_masses": 0.425, "unscreened_plasma_energy_eV": 3.0, "states_at_the_fermi_level_per_eV_cm3": 1e+22}}, "band_at_the_fermi_surface": {"slope_over_the_undoped_band's": 0.94, "at_each_pair_of_k_points": [0.9, 0.97], "with_only_the_seven_nearest_put_down_to_the_array": 0.94, "with_the_array's_own_slowing": 0.94, "weight_kept_percent": 86, "on_the_dopant_percent": 10.0, "mostly_in_its_shell": "d", "on_the_replaced_atom_when_undoped_percent": 1.6}, "scattering_potential_for_electrons_eV_ang3": 46.0, "notes": ["The dopant's effect on the Fermi level's depth is uncertain, as another method's note shows."]}, "r²SCAN, a meta-GGA": {"k_mesh": "6×6×6, shifted off Γ", "spin": "It was run without spin.", "outcome": "Each dopant gives 1 free electron to the host's conduction band, or 2.8×10²¹ cm⁻³.", "undoped_gap_eV": 4.331, "gap_change_eV": -0.209, "conduction_edge": {"shift_eV": -0.215, "weight_kept_percent": 97, "on_the_dopant_percent": 8.0, "split_between": [{"shift_eV": -0.323, "weight_percent": 49}, {"shift_eV": -0.105, "weight_percent": 48}]}, "valence_edge": {"shift_eV": -0.005, "weight_kept_percent": 97, "on_the_dopant_percent": 2.3}, "free_electrons": {"with_the_dopant": {"fermi_level_above_the_conduction_edge_eV": 0.403, "fermi_level_above_the_valence_edge_eV": 4.524, "optical_mass_in_electron_masses": 0.462, "unscreened_plasma_energy_eV": 2.88}, "undoped_in_a_uniform_background": {"gap_change_eV": -0.014, "fermi_level_above_the_conduction_edge_eV": 0.421, "optical_mass_in_electron_masses": 0.43, "unscreened_plasma_energy_eV": 2.98}, "undoped_with_rigid_bands": {"fermi_level_above_the_conduction_edge_eV": 0.421, "optical_mass_in_electron_masses": 0.43, "unscreened_plasma_energy_eV": 2.98, "states_at_the_fermi_level_per_eV_cm3": 1.1e+22}, "rigid_bands'_change_with_spin_orbit_coupling": {"fermi_level's_depth_eV": 0.0, "optical_mass_percent": 0}}, "band_at_the_fermi_surface": {"slope_over_the_undoped_band's": 0.93, "at_each_pair_of_k_points": [0.93, 0.93], "with_only_the_seven_nearest_put_down_to_the_array": 0.93, "with_the_array's_own_slowing": 0.93, "weight_kept_percent": 93, "on_the_dopant_percent": 8.6, "mostly_in_its_shell": "d", "on_the_replaced_atom_when_undoped_percent": 1.6}, "scattering_potential_for_electrons_eV_ang3": 39.0, "notes": ["The dopant's effect on the Fermi level's depth is uncertain, as another method's note shows."]}, "TASK, a meta-GGA made for band gaps": {"k_mesh": "6×6×6, shifted off Γ", "spin": "It was run without spin.", "outcome": "Each dopant gives 1 free electron to the host's conduction band, or 2.8×10²¹ cm⁻³.", "undoped_gap_eV": 4.302, "gap_change_eV": -0.207, "conduction_edge": {"shift_eV": -0.209, "weight_kept_percent": 97, "on_the_dopant_percent": 7.5, "split_between": [{"shift_eV": -0.311, "weight_percent": 51}, {"shift_eV": -0.099, "weight_percent": 47}]}, "valence_edge": {"shift_eV": -0.002, "weight_kept_percent": 98, "on_the_dopant_percent": 2.2}, "free_electrons": {"with_the_dopant": {"fermi_level_above_the_conduction_edge_eV": 0.423, "fermi_level_above_the_valence_edge_eV": 4.518, "optical_mass_in_electron_masses": 0.421, "unscreened_plasma_energy_eV": 3.01}, "undoped_in_a_uniform_background": {"gap_change_eV": -0.019, "fermi_level_above_the_conduction_edge_eV": 0.44, "optical_mass_in_electron_masses": 0.402, "unscreened_plasma_energy_eV": 3.08}, "undoped_with_rigid_bands": {"fermi_level_above_the_conduction_edge_eV": 0.44, "optical_mass_in_electron_masses": 0.403, "unscreened_plasma_energy_eV": 3.08, "states_at_the_fermi_level_per_eV_cm3": 1e+22}}, "band_at_the_fermi_surface": {"slope_over_the_undoped_band's": 0.96, "at_each_pair_of_k_points": [0.94, 0.97], "with_only_the_seven_nearest_put_down_to_the_array": 0.96, "with_the_array's_own_slowing": 0.96, "weight_kept_percent": 95, "on_the_dopant_percent": 7.6, "mostly_in_its_shell": "d", "on_the_replaced_atom_when_undoped_percent": 1.6}, "scattering_potential_for_electrons_eV_ang3": 38.0, "notes": ["The dopant's effect on the Fermi level's depth is uncertain. Against the uniform background it's -0.02 eV by the sampled k-points, but +0.02 eV by the two cells' own k-meshes, of a depth of 0.42 eV."]}, "LAK, a meta-GGA made for gaps and bonding": {"k_mesh": "6×6×6, shifted off Γ", "spin": "It was run without spin.", "outcome": "Each dopant gives 1 free electron to the host's conduction band, or 2.8×10²¹ cm⁻³.", "undoped_gap_eV": 4.748, "gap_change_eV": -0.223, "conduction_edge": {"shift_eV": -0.22, "weight_kept_percent": 97, "on_the_dopant_percent": 8.4, "split_between": [{"shift_eV": -0.331, "weight_percent": 51}, {"shift_eV": -0.1, "weight_percent": 47}]}, "valence_edge": {"shift_eV": 0.003, "weight_kept_percent": 97, "on_the_dopant_percent": 2.4}, "free_electrons": {"with_the_dopant": {"fermi_level_above_the_conduction_edge_eV": 0.393, "fermi_level_above_the_valence_edge_eV": 4.918, "optical_mass_in_electron_masses": 0.452, "unscreened_plasma_energy_eV": 2.91}, "undoped_in_a_uniform_background": {"gap_change_eV": -0.015, "fermi_level_above_the_conduction_edge_eV": 0.411, "optical_mass_in_electron_masses": 0.429, "unscreened_plasma_energy_eV": 2.98}, "undoped_with_rigid_bands": {"fermi_level_above_the_conduction_edge_eV": 0.411, "optical_mass_in_electron_masses": 0.43, "unscreened_plasma_energy_eV": 2.98, "states_at_the_fermi_level_per_eV_cm3": 1.1e+22}}, "band_at_the_fermi_surface": {"slope_over_the_undoped_band's": 0.95, "at_each_pair_of_k_points": [0.93, 0.97], "with_only_the_seven_nearest_put_down_to_the_array": 0.95, "with_the_array's_own_slowing": 0.95, "weight_kept_percent": 94, "on_the_dopant_percent": 8.5, "mostly_in_its_shell": "d", "on_the_replaced_atom_when_undoped_percent": 1.6}, "scattering_potential_for_electrons_eV_ang3": 42.0, "notes": ["The dopant's effect on the Fermi level's depth is uncertain. Against the uniform background it's -0.02 eV by the sampled k-points, but +0.02 eV by the two cells' own k-meshes, of a depth of 0.39 eV."]}, "agreement": "The methods agree on the number of free carriers. At the undoped lattice the gap narrows in HSE06, r²SCAN, TASK and LAK. Against the rigid bands', the optical mass changes by no more than 8% in HSE06, r²SCAN, TASK and LAK."}, "run_times": ["PBEsol relaxation of a doped cell in VASP, 6 runs (64 atoms): 78 to 196 s each on 8 vCPUs (AMD EPYC, Intel Xeon).", "r²SCAN relaxation of a doped cell in VASP (64 atoms): 284 s on 8 vCPUs (AMD EPYC).", "r²SCAN relaxation of a doped cell in VASP (64 atoms): 920 s on 32 vCPUs (AMD EPYC).", "r²SCAN bands of the doped cell in VASP (64 atoms): 232 s on 8 vCPUs (AMD EPYC).", "r²SCAN stress of the doped cell in VASP (64 atoms): 398 s on 8 vCPUs (AMD EPYC).", "r²SCAN stress of the undoped cell in VASP (64 atoms): 388 s on 8 vCPUs (AMD EPYC).", "r²SCAN bands of the undoped cell in VASP (64 atoms): 96 s on 32 vCPUs (AMD EPYC).", "r²SCAN bands of the undoped cell with carriers in a uniform background in VASP (64 atoms): 268 s on 8 vCPUs (Intel Xeon).", "TASK bands of the doped cell in VASP (64 atoms): 436 s on 8 vCPUs (AMD EPYC).", "TASK bands of the undoped cell in VASP (64 atoms): 151 s on 32 vCPUs (AMD EPYC).", "TASK bands of the undoped cell with carriers in a uniform background in VASP (64 atoms): 390 s on 8 vCPUs (AMD EPYC).", "LAK bands of the doped cell in VASP (64 atoms): 480 s on 8 vCPUs (AMD EPYC).", "LAK bands of the undoped cell in VASP (64 atoms): 108 s on 32 vCPUs (AMD EPYC).", "LAK bands of the undoped cell with carriers in a uniform background in VASP (64 atoms): 445 s on 8 vCPUs (AMD EPYC).", "HSE06 bands of the doped cell in VASP (64 atoms): 1,813 s on 32 vCPUs (AMD EPYC).", "HSE06 bands of the undoped cell in VASP (64 atoms): 1,536 s on 32 vCPUs (AMD EPYC).", "HSE06 bands of the undoped cell with carriers in a uniform background in VASP (64 atoms): 1,356 s on 32 vCPUs (AMD EPYC)."]}